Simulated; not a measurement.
{"formula": "Rb3Sc(OH)6", "space_group": "R-3c", "property": "refractive index and optical absorption", "method": {"name": "r²SCAN by independent particles, moved to HSE06's gap, without excitons, local fields, phonons or spin–orbit coupling", "program": "dft", "known_error": "In our tests on 54 crystals with direct gaps over 1.2 eV, it missed the refractive index measured below the gap by 3% on average, while Abbe numbers were about a quarter too high, and absorption near the edge was often only half the measured."}, "notes": ["The remaining notes are on the crystal's structure and ground state.", "The gap in r²SCAN is typically 20 to 30% too narrow, by our tests."], "structure": {"cell": {"a": 11.376, "c": 11.408}, "sites": [["Rb", "18e", 0.3792, 0, 0.25], ["Sc", "6b", 0, 0, 0], ["O", "36f", 0.0162, 0.1603, 0.3913], ["H", "36f", 0.0563, 0.158, 0.3177]], "relaxed_in": "r²SCAN", "starting_structure": "a calculated one from the Materials Project"}, "values": {"refractive_index_at_long_wavelengths": 1.57, "electronic_permittivity": 2.48, "refractive_index_at_589_nm": 1.59, "refractive_index_at_589_nm_by_polarisation": {"across c": 1.58, "along c": 1.61}, "birefringence_at_long_wavelengths": 0.031, "birefringence_at_589_nm": 0.031, "abbe_number": 52, "onset_of_direct_absorption_at_1_per_μm_eV": 5.52, "onset_above_band_gap_eV": 0.02, "onset_of_direct_absorption_at_10_per_μm_eV": 6.68, "direct_absorption_at_589_nm_per_μm": 0, "efficiency_of_an_ideal_solar_cell_0.5_μm_thick_by_direct_absorption_percent": 0.0}, "ground_state": {"method": "r²SCAN", "program": "dft", "energy_above_hull_meV_per_atom": 10, "magnetic_order": "none"}, "notes_on_the_results": {"notes": ["Every transition is moved up by 1.09 eV, which makes the least direct gap 5.49 eV, as in HSE06. That is also its band gap.", "The transition across r²SCAN's least direct gap, at Γ, is allowed: its Kane energy 2|p|²/m is 2.21 eV, as a mean over polarisations (3.3 across c and 0.00 along c). That is summed over the 2 transitions within about 0.03 eV of the lowest.", "Some polarisation reaches 1 per μm at 5.50 eV, and at 5.68 eV all of them do, a spread of 0.18 eV. By axis, it is first reached at 5.50 eV across c and 5.68 eV along c.", "Up to 12 eV, the mean ε₂, smoothed, has peaks of 1.8 at 8.2 eV and 2.5 at 10.5 eV.", "The onsets share the error of HSE06's gap. In our tests on crystals other than halides to which it gave 4 to 6 eV, HSE06 missed 14 measured band gaps by 0.4 eV on average, nearly always too narrow, and 28 edges of absorption by as much, either way."]}, "run_times": {"this_property": ["HSE06 single point with band energies (32 atoms, 3×3×3 k-mesh, bands at 3 k-points): 24 s on 16 vCPUs (AMD EPYC).", "r²SCAN single point with independent-particle optics, 2 runs (32 atoms, 54 k-points): 29 s (1 k-point for the optics, 64 empty bands) and 15 min (103 empty bands) on 4 vCPUs (AMD EPYC).", "Together these used 68 vCPU-minutes."]}}